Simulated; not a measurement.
{"formula": "Y2ZrZn6", "space_group": "P6/mmm", "property": "magnetic ground state among collinear orders", "method": {"name": "r²SCAN", "program": "dft", "known_error": "On metals with no moment on V to Ni or in an f shell in our tests, it told rightly whether a magnet has a net moment or is an antiferromagnet in 4 of 7, gave moments to 7 of 18 that have no magnetic order, and made weak magnets' moments several times too large. Its competing phases and elements may have used any of our builds. Put on one zero, their energies agreed within 0.13 meV per atom in nine of ten, but about one magnetic run in fifty ended in another state."}, "notes": ["The moments are spins alone, and a site's is that within a sphere whose radius is about 0.4 of its atom's shortest bond.", "r²SCAN can give a metal moments that are too large, or that the real one lacks, and can choose the wrong order."], "caution": "Some of these results are doubtful; see the notes after them.", "values": {"magnetic_order": "ferromagnetic", "kind_of_order_is_decided_in_this_method": true, "net_moment_μB_per_formula_unit": 0.68, "magnetisation_T": 0.046, "site_moments_μB": {"Y": 0.03, "Zr": 0.31}, "spin_polarisation_at_fermi_level_percent": -15, "list_of_orders": [{"order": "parallel spins", "energy_meV_per_magnetic_atom": 0}, {"order": "spins opposed in 2/3 of the Zr–Zr pairs at 7.58 Å", "energy_meV_per_magnetic_atom": 11.4}, {"order": "no moments", "energy_meV_per_magnetic_atom": 32}]}, "structure": {"cell": {"a": 7.586, "c": 3.4}, "sites": [["Y", "2c", "1/3", "2/3", 0], ["Zr", "1a", 0, 0, 0], ["Zn", "6k", 0.3277, 0, 0.5]], "relaxed_in": "r²SCAN", "starting_structure": "a calculated one from the Alexandria database"}, "ground_state": {"method": "r²SCAN", "program": "dft", "energy_above_hull_meV_per_atom": 35}, "notes_on_the_results": {"notes": ["By their coarse meshes of k-points, the list's energies can be several meV off.", "The polarisation is averaged over about 0.1 eV, and is negative since it favours the minority spin.", "This is the lowest state found from six collinear starts. The list's distances and energies, per Zr, are from rougher runs with fewer k-points, on the structure relaxed from parallel spins. With the two compared states relaxed and with the full k-points, the best other state lies 11.0 meV per Zr higher."]}}